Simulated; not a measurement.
{"formula": "Ag2BiO3", "space_group": "Pnna", "property": "orbital make-up of the electronic states", "method": {"name": "r²SCAN, with Löwdin's projections of the states", "program": "our DFT code", "known_error": "In our tests on 61 crystals, our DFT code and VASP agreed within 0.05 eV on a centre and 1 point on a share nine times in ten, but another choice of orbitals often changes a share by 10 to 60% of itself, and typically moves a centre by 0.1 eV, or by 0.3 for an early metal's d and 0.7 for a metal's p."}, "notes": ["Our DFT code projects the states on free atoms' orbitals, made orthogonal by Löwdin's method, and our own script averages over energy, so counts and shares are approximate.", "A shell's centre is the mean energy of the middle 80% of its filled states, over all its element's atoms, and its marks are the means around their 10% and 90% points. Its count includes its share of the bonds, so a formally empty shell has one too.", "What a shell has below the lowest energy that is counted, as in the 2s bands of N, O and F, is left out, so its count can be short.", "Energies are from the Fermi level, and states are counted down to −12 eV, or −17 for Bi 6s. A shell may have gaps between its marks, so its centre is a mean and needn't be a level. Weight in a distant band can pull a mark far out, and the centre too.", "Densities of states are of both spins, and are converged to about 5%, except beside narrow peaks and in dips. Those at the Fermi level are averaged over about 0.1 eV, so beside a steep edge they take in its tail.", "The rest of the states lies in shells that aren't named, such as most elements' outer s, or in no orbital, as between the atoms. Most metals' empty p shells aren't projected on, so their neighbours' counts and shares take in part of that weight.", "These states are calculated without spin–orbit coupling, which would split Bi 6p.", "The remaining notes are on the crystal's structure and ground state.", "A real form can lie above another if it is made at high pressure or temperature. DFT can also misrank two forms, as r²SCAN puts rutile above anatase, and hcp Co above bcc.", "r²SCAN puts Cu's and Ag's filled d levels too high, so such a compound's gap is typically 0.8 to 1.5 eV too narrow, and can close."], "structure": {"cell": {"a": 6.048, "b": 6.25, "c": 9.691}, "sites": [["Ag", "4a", 0, 0, 0], ["Ag", "4d", 0.2191, 0.25, 0.25], ["Bi", "4c", 0.25, 0, 0.604], ["O", "4d", 0.85, 0.25, 0.25], ["O", "8e", 0.0662, 0.6817, 0.0621]], "relaxed_in": "r²SCAN", "starting_structure": "a calculated one from the Materials Project"}, "values": {"filled_shells": {"Ag 4d": {"electrons_per_atom": 9.8, "centre_eV": -3.19, "lower_mark_eV": -4.8, "upper_mark_eV": -1.5}, "Bi 6s": {"electrons_per_atom": 1.5, "centre_eV": -9.24, "lower_mark_eV": -11.1, "upper_mark_eV": -1.6}, "Bi 6p": {"electrons_per_atom": 1.2, "centre_eV": -5.11, "lower_mark_eV": -6.3, "upper_mark_eV": -2.2}, "O 2p": {"electrons_per_atom": 5.0, "centre_eV": -3.73, "lower_mark_eV": -6.4, "upper_mark_eV": -1.2}}, "states_at_the_fermi_level_per_eV_per_atom": 0.055, "mean_states_per_eV_per_atom_in_ranges_from_the_fermi_level": {"−1.5 to 0 eV": 0.49, "−0.3 to 0 eV": 0.091, "0 to 0.3 eV": 0.1, "0 to 1.5 eV": 0.11}, "shares_at_the_fermi_level_percent": {"O 2p": 61, "Bi 6s": 21, "Ag 4d": 9, "Bi 6p": 4, "the rest": 6}, "states_at_the_fermi_level_per_eV_per_atom_of_its_element": {"Ag 4d": 0.014, "Bi 6s": 0.07, "Bi 6p": 0.013, "O 2p": 0.067}}, "ground_state": {"method": "r²SCAN", "program": "our DFT code", "energy_above_hull_meV_per_atom": 13, "magnetic_order": "none"}, "notes_on_the_results": {"notes": ["Within 1.5 eV of the Fermi level the density of states, per eV and atom and averaged over about 0.1 eV, is highest (1.23) at −1.25 eV. Within 1.5 eV of the Fermi level it is lowest (0.000) at the upper end of that range.", "The remaining notes are on the crystal's structure and ground state.", "The crystal lies 13 meV per atom above another structure of this formula, a measured one (COD 1509761) in space group Pnn2."]}, "run_times": {"this_property": ["Our DFT code, r²SCAN single point with density of states (24 atoms, 144 k-points, 847-point k-mesh for the density of states): 2.3 min on 16 vCPUs (Intel Xeon)."]}}